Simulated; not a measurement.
{"formula": "Zr2Cu2Si2AsP", "space_group": "P4mm", "property": "surface energy and work function", "of": {"face": "(0 0 1)", "terminations": ["2 Cu, with P at 1.57 Å beneath it as cut", "As, with Zr at 1.02 Å beneath it as cut"]}, "method": {"name": "r²SCAN on a slab", "program": "dft", "known_error": "In our r²SCAN tests, work functions were 0.2 eV too low on average and up to 0.7 (37 faces of 16 crystals), and five elements' mean surface energies within 21% of measurement; compounds' are untested."}, "notes": ["The surface stress is rough: in our test on one face of a metal, it went from 0.8 to 1.9 N/m with the mesh and the thickness.", "The cut breaks 30.6 Cu–As (2.51 Å) and 30.6 Zr–Cu (3.30 Å) bonds per nm², for the two new faces together.", "The slab's two sides differ, so its energy and stress are their means, and any pair of numbers is in the order of the terminations.", "The slab is bare and stoichiometric. A learned potential (PET-OMat) chose its cut and starting positions, from which r²SCAN relaxed it, with its middle held. A reconstruction may have been missed, and no other thickness was tried."], "values": {"mean_surface_energy_J_per_m2": 1.44, "work_function_eV": [4.85, 5.23], "mean_tensile_surface_stress_averaged_over_directions_N_per_m": 1.5, "outer_atoms_move_out_from_slab_middle_A": [{"Cu": -0.12}, {"As": -0.06}]}, "structure": {"cell": {"a": 3.614, "c": 9.618}, "sites": [["Zr", "1a", 0, 0, 0], ["Zr", "1b", 0.5, 0.5, 0.4495], ["Cu", "2c", 0.5, 0, 0.7365], ["Si", "2c", 0.5, 0, 0.2252], ["As", "1a", 0, 0, 0.555], ["P", "1b", 0.5, 0.5, 0.8995]], "relaxed_in": "r²SCAN", "starting_structure": "a calculated one from the Open Quantum Materials Database", "slab": {"atoms": 16, "thickness_A": 19.2, "surface_cell": {"a": 3.61, "b": 3.61, "gamma": 90.0}}}, "ground_state": {"method": "r²SCAN", "program": "dft", "energy_above_hull_meV_per_atom": 45, "magnetic_order": "none"}, "run_times": {"this_property": ["The learned potential PET-OMat, first guess at the structure, which DFT may not use (8 atoms): 9 s on 4 vCPUs (AMD EPYC).", "The learned potential PET-OMat, screening and relaxations of candidate slabs, 3 runs (at most 112 atoms): from 24 s (1 face) to 2.8 min (12 faces) on 16 vCPUs (AMD EPYC), summing to 4.2 min.", "r²SCAN relaxation in a fixed cell, 4 runs (cell with vacuum): from 19 s (16 atoms, 100 k-points, 5 steps) to 4.8 min (64 atoms, 20 k-points, 7 steps) on 16 vCPUs, summing to 6.8 min.", "r²SCAN single point, 4 runs: from 29 s (8 atoms, 1,575 k-points) to 2.0 min (8 atoms, 1,800 k-points) on 4 vCPUs (Intel Xeon), summing to 4.6 min.", "r²SCAN single point, 4 runs: from 39 s (24 atoms, 90 k-points, cell with vacuum) to 2.2 min (64 atoms, 48 k-points, cell with vacuum) on 16 vCPUs, summing to 4.7 min.", "Together these used 4.5 vCPU-hours.", "These runs were for 4 cuts of its faces together."]}}